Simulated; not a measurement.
{"formula": "Hf2CuAuGa2", "space_group": "P3m1", "property": "electric field gradients and quadrupole couplings", "method": {"name": "r²SCAN", "program": "dft", "known_error": "These runs use's own PAW data, which differ from the ground state's."}, "notes": ["The gradients are for atoms at rest. Vzz is the tensor's principal value of largest size. A coupling is the size of eQVzz/h, for the isotope's tabulated quadrupole moment Q (Stone, IAEA, INDC(NDS)-0833, 2021). A site's number counts its element's sites in the structure's order.", "Spin–orbit coupling is left out, which can move the gradients at and beside Hf and Au. In our tests it moved some heavy elements' by next to nothing, and Bi's in Bi₂Se₃ by over half."], "structure": {"cell": {"a": 4.248, "c": 6.586}, "sites": [["Hf", "1a", 0, 0, 0], ["Hf", "1a", 0, 0, 0.4857], ["Cu", "1b", "1/3", "2/3", 0.2054], ["Au", "1b", "1/3", "2/3", 0.7916], ["Ga", "1c", "2/3", "1/3", 0.2688], ["Ga", "1c", "2/3", "1/3", 0.6988]], "relaxed_in": "r²SCAN", "starting_structure": "a calculated one from the Open Quantum Materials Database"}, "values": {"sites": {"Hf1": {"Vzz_1e21_V_per_m2": -12.3, "asymmetry": 0.0, "isotope": "177Hf", "quadrupole_coupling_size_MHz": 1006, "highest_NQR_line_MHz": 216}, "Hf2": {"Vzz_1e21_V_per_m2": -20.2, "asymmetry": 0.0, "isotope": "177Hf", "quadrupole_coupling_size_MHz": 1648, "highest_NQR_line_MHz": 353}, "Cu": {"Vzz_1e21_V_per_m2": -1.18, "asymmetry": 0.0, "isotope": "63Cu", "quadrupole_coupling_size_MHz": 6.29, "highest_NQR_line_MHz": 3.15}, "Au": {"Vzz_1e21_V_per_m2": 1.83, "asymmetry": 0.0, "Vzz_axis": "along c (towards a neighbouring Cu)", "isotope": "197Au", "quadrupole_coupling_size_MHz": 24.2, "highest_NQR_line_MHz": 12.1}, "Ga1": {"Vzz_1e21_V_per_m2": 8.19, "asymmetry": 0.0, "isotope": "69Ga", "quadrupole_coupling_size_MHz": 33.8, "highest_NQR_line_MHz": 16.9}, "Ga2": {"Vzz_1e21_V_per_m2": 7.64, "asymmetry": 0.0, "isotope": "69Ga", "quadrupole_coupling_size_MHz": 31.6, "highest_NQR_line_MHz": 15.8}}}, "ground_state": {"method": "r²SCAN", "program": "dft", "energy_above_hull_meV_per_atom": null, "magnetic_order": "none"}, "notes_on_the_results": {"notes": ["By Löwdin's projections in the DFT code, Au's d orbitals hold 9.45 electrons, and dxy + dx²−y² − (dxz + dyz)/2 − dz² is −0.07, with z along the axis of Vzz. These counts move charge from anions to cations, so they compare only between sites with like neighbours, and to about 0.03 electron. A positive imbalance makes Vzz more positive, but uneven p orbitals, which aren't counted, often outweigh it.", "The gradient at Au is less sure than the known error says. Those of linear gold(I) were 11 to 38% too small, and those of square-planar gold(III) up to 1.9 mm/s off, most of all where the measured one is near zero.", "At Hf1, Hf2, Cu, Ga1 and Ga2, a coarser mesh of k-points may change the gradient by up to a quarter, or by 0.04 × 10²¹ V/m² where it is small.", "The remaining notes are on the crystal's structure and ground state.", "We don't give the energy above the hull, which is in doubt."]}, "run_times": {"this_property": ["r²SCAN single point with electric field gradients (6 atoms, 4,500 k-points): 3.5 min on 4 vCPUs (Intel Xeon).", "r²SCAN single point with electric field gradients on a coarser k-mesh as a check (6 atoms, 2,250 k-points): 86 s on 4 vCPUs (Intel Xeon).", "r²SCAN single point (6 atoms, 972 k-points): 46 s on 4 vCPUs (AMD EPYC).", "Together these used 23 vCPU-minutes."]}}